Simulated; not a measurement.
{"formula": "ScAg2", "space_group": "Cmcm", "property": "relaxed structure and formation energy", "method": {"name": "r²SCAN", "program": "dft", "known_error": "On alloys and other crystals with few anions or none in our tests, it missed measured formation enthalpies by 0.05 eV per atom and volumes by 1.5% on average. Its competing phases and elements may have used any of our builds. Put on one zero, their energies agreed within 0.13 meV per atom in nine of ten, but about one magnetic run in fifty ended in another state."}, "notes": ["A learned potential took the relaxation's first steps, and DFT finished it. No distortion of lower symmetry was looked for, except any that an order of spins or orbitals brings, so the crystal may be unstable against one.", "The hull is built from a list of measured and predicted phases of these elements, in the same method. Most of those were relaxed by a learned potential and then loosely by DFT, which in a few left the potential's cell as it was.", "In our tests the cohesive energies of 22 transition metals missed by 0.4 eV per atom on average, and a compound carries its elements' errors in proportion.", "The states at the Fermi level are averaged over about 0.1 eV.", "A label such as Ag1 counts that element's sites, in the structure's order.", "The formation energy is relative to hcp Sc (ferromagnetic in r²SCAN, unlike the real metal; the moments lower that metal by about 40 meV per Sc atom) and fcc Ag."], "structure": {"cell": {"a": 3.625, "b": 13.579, "c": 4.59}, "sites": [["Sc", "4c", 0, 0.0935, 0.25], ["Ag", "4c", 0, 0.4278, 0.25], ["Ag", "4c", 0, 0.7628, 0.25]], "relaxed_in": "r²SCAN", "before_relaxation": {"source": "a calculated one from the Alexandria database", "space_group": "Cmcm", "cell": {"a": 3.755, "b": 13.504, "c": 4.565}, "sites": [["Sc", "4c", 0, 0.0924, 0.25], ["Ag", "4c", 0, 0.4265, 0.25], ["Ag", "4c", 0, 0.7608, 0.25]]}}, "values": {"formation_energy_eV_per_atom": -0.192, "energy_above_hull_meV_per_atom": 100, "cohesive_energy_eV_per_atom": 3.45, "band_gap_eV": 0.0, "states_at_fermi_level_per_eV_per_atom": 0.51, "unenhanced_sommerfeld_coefficient_mJ_per_K2_per_mol_of_atoms": 1.2, "density_g_per_cm3": 7.66, "volume_Å3_per_atom": 18.83, "magnetic_order": "none", "dimensions_of_bonding": 3, "is_polar": false, "nearest_neighbours_Å": {"Ag–Ag": 2.88, "Sc–Ag": 2.89}, "neighbours": {"Sc": "10 Ag at 2.89 to 3.01 Å and 4 Sc (2 at 3.42 and 2 at 3.63 Å)", "Ag1": "4 Ag (2 at 2.88 and 2 at 3.02 Å) and 6 Sc (2 at 2.89 and 4 at 2.94 Å)", "Ag2": "6 Ag (2 at 2.88 and 4 at 2.95 Å) and 4 Sc (2 at 2.93 and 2 at 3.01 Å)"}, "lowest_mixture_of_other_formulas": [{"formula": "Sc2Ag3", "space_group": "I4/mmm", "share_of_atoms": 0.556, "formation_energy_eV_per_atom": -0.26, "structure_is_from": "Alexandria"}, {"formula": "ScAg3", "space_group": "Pmmn", "share_of_atoms": 0.444, "formation_energy_eV_per_atom": -0.208, "structure_is_from": "OQMD"}], "energy_above_that_mixture_meV_per_atom": 45}, "notes_on_the_results": {"notes": ["The crystal lies 100 meV per atom above another structure of this formula, one from the Materials Project in space group I4/mmm. That structure has a formation energy of −0.292 eV per atom and 18.6 Å³ per atom, and is listed with 3 atoms in its primitive cell. On its own mesh of k-points, that structure's gap is zero in r²SCAN. The Materials Project or the COD lists a sample in that space group.", "No lower state came from starting with parallel or opposed spins."]}, "run_times": {"relaxation_and_ground_state": ["The learned potential PET-MAD, first guess at the structure, which DFT may not use (6 atoms): 14 s on 4 vCPUs (AMD EPYC).", "r²SCAN single point, 9 runs: from 5 s (6 atoms, 288 k-points, light settings) to 25 s (6 atoms, 288 k-points, spin-polarised, light settings) on 4 vCPUs (Intel Xeon), summing to 2.3 min.", "r²SCAN single point, 2 runs (12 atoms, 144 k-points, spin-polarised, light settings): 14 to 16 s each on 16 vCPUs (Intel Xeon).", "r²SCAN relaxation (6 atoms, 360 k-points, 8 steps): 41 s on 4 vCPUs (Intel Xeon).", "r²SCAN single point with band energies (6 atoms, 450 k-points, bands at 334 k-points): 13 s on 16 vCPUs (Intel Xeon).", "Together these used 24 vCPU-minutes."]}}